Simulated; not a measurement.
{"formula": "Li2CuFeO4", "space_group": "P2/m", "property": "effective masses", "method": {"name": "r²SCAN+U without spin–orbit coupling or phonons, as the bare bands' conductivity masses, averaged over each edge's carriers at 300 K", "program": "The DFT code and BoltzTraP2 26.3.1", "known_error": "We have no test on magnets, whose masses depend strongly on the functional and the U."}, "notes": ["A carrier's mass is the harmonic mean over directions.", "The distance to the next band is the least at one k-point, among the states within 0.1 eV of the edge.", "The moments are held in their order, which a real crystal may have lost at 300 K. Another order, even of nearly the same energy, can halve or double a heavy mass.", "Values are capped at 50 mₑ. A heavier mass is only rough, and the interpolation's noise can make it far too light.", "These masses can depend strongly on the U, and with the same U two codes differed by a quarter in one of our tests. Real carriers in such a crystal may hop as small polarons, which are left out.", "The remaining notes are on the crystal's structure and ground state.", "r²SCAN binds monovalent Cu in oxides too weakly against divalent Cu and the metal, by about 0.1 eV for each Cu atom in our test against measurement. So it makes Cu₂O unstable against CuO and Cu, though the real one is stable.", "r²SCAN+U can choose the wrong magnetic order, or give one to a crystal that really has none."], "caution": "Some of these results are doubtful; see the notes after them.", "values": {"electron_mass_mₑ": 1.6, "electron_masses_by_direction_mₑ": {"along a": 0.92, "along b": 1.2, "normal to the ab plane": 30}, "electron_density_of_states_mass_mₑ": 5.3, "effective_density_of_conduction_states_at_300_K_per_cm3": 3.1e+20, "distance_to_the_next_conduction_band_of_its_spin_eV": 0.51, "hole_mass_mₑ": 2.3, "hole_masses_by_direction_mₑ": {"along b": 0.96, "along a": 4.3, "normal to the ab plane": "over 50"}, "hole_density_of_states_mass_mₑ": 4.0, "effective_density_of_valence_states_at_300_K_per_cm3": 2e+20, "distance_to_the_next_valence_band_of_its_spin_eV": 0.02}, "structure": {"cell": {"a": 5.038, "b": 2.925, "c": 5.096, "beta": 109.33}, "sites": [["Li", "1a", 0, 0, 0], ["Li", "1e", 0.5, 0.5, 0], ["Cu", "1f", 0, 0.5, 0.5], ["Fe", "1g", 0.5, 0, 0.5], ["O", "2m", 0.2392, 0, 0.7297], ["O", "2n", 0.2545, 0.5, 0.2675]], "relaxed_in": "r²SCAN+U (U = 2.5 eV on Fe)", "starting_structure": "a calculated one from the Alexandria database"}, "ground_state": {"method": "r²SCAN+U", "program": "dft", "energy_above_hull_meV_per_atom": 31, "magnetic_order": "antiferromagnetic"}, "notes_on_the_results": {"notes": ["Holes: 0.96 mₑ along b, 4.28 along a and 360 normal to the ab plane, with a harmonic mean of 2.34. Their density-of-states mass, with all bands and valleys, is 3.99 mₑ. At the edge's own wavevector, the next band of its spin lies 0.08 eV lower. Among the states within 0.1 eV of the edge, that vertical distance falls to about 0.02 eV.", "The gap of these bands, 0.65 eV, is well under HSE06's, 1.87, but HSE06 can overstate the gaps of such compounds, so either may be the nearer.", "The magnetic cell is twice as large as the crystal's primitive cell. That folds the bands, so the next band can be the same one, brought from another wavevector.", "The remaining notes are on the crystal's structure and ground state.", "Another structure of this formula, one from the Materials Project in space group I-4m2, lies 14 meV per atom below the crystal.", "The crystal has moments on Cu, which has no U, and in our tests on such compounds the gap in r²SCAN+U was typically a third of HSE06's."]}, "run_times": {"this_property": ["r²SCAN+U single point with band energies, 6 runs (16 atoms, 280 k-points, spin-polarised): from 10 s (bands at 1 k-point) to 78 s (bands at 290 k-points) on 16 vCPUs, summing to 4.0 min.", "BoltzTraP2, band interpolation and Boltzmann transport (16 atoms, 10 bands, 620 irreducible k-points): 9 s on 4 vCPUs (AMD EPYC).", "Together these used 64 vCPU-minutes."]}}